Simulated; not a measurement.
{"formula": "CsSbClF3", "space_group": "I-42m", "property": "surface energy and band edges", "of": {"face": "(1 0 0)", "termination": "half a plane of F, with half a plane of F at 0.54 Å and Sb2Cl at 0.68 Å beneath it as cut"}, "method": {"name": "r²SCAN on a slab, with HSE06 for the band edges that are marked so", "program": "dft", "known_error": "In our tests on ten faces, ionisation energies were on average 0.4 eV off in HSE06 and 0.8 in r²SCAN, and up to 1.1 and 1.7 too low (MgO), and seven faces' affinities 0.3 and 0.4 eV off on average, and up to 0.9 and 1.2; the surface energy is untested."}, "notes": ["The cut isn't flat, but goes round some atoms.", "The cut breaks 10.4 Cs–F (3.10 to 3.60 Å), 3.5 Cs–Cl (3.69 Å) and 3.5 Sb–Cl (2.91 Å) bonds per nm², for the two new faces together.", "The slab is bare and stoichiometric. A learned potential (PET-OMat) chose its cut and starting positions, from which r²SCAN relaxed it, with its middle held. A reconstruction may have been missed.", "The remaining notes are on the crystal's structure and ground state.", "The gap of a halide in r²SCAN is typically 25 to 35% too narrow, by our tests.", "With spin–orbit coupling a gap in r²SCAN is usually too narrow, so it needn't be nearer the real one than the gap without."], "values": {"surface_energy_J_per_m2": 0.16, "ionisation_energy_eV": 6.33, "electron_affinity_eV": 2.23, "ionisation_energy_hse06_eV": 6.75, "electron_affinity_hse06_eV": 1.99, "gap_at_face_eV": 4.1, "tensile_surface_stress_averaged_over_directions_N_per_m": 0.1, "outer_atoms_move_out_from_slab_middle_A": {"F": 0.03}}, "structure": {"cell": {"a": 9.898, "c": 11.705}, "sites": [["Cs", "4d", 0, 0.5, 0.25], ["Cs", "4e", 0, 0, 0.1964], ["Sb", "8i", 0.2105, 0.2105, 0.459], ["Cl", "8f", 0.2912, 0, 0], ["F", "8i", 0.2209, 0.2209, 0.8148], ["F", "16j", 0.0316, 0.2243, 0.3829]], "relaxed_in": "r²SCAN", "starting_structure": "a measured one from the Crystallography Open Database", "slab": {"atoms": 120, "thickness_A": 24.7, "surface_cell": {"a": 9.9, "b": 11.71, "gamma": 90.0}}}, "ground_state": {"method": "r²SCAN", "program": "dft", "energy_above_hull_meV_per_atom": 0, "magnetic_order": "none"}, "notes_on_the_results": {"notes": ["The values leave out spin–orbit coupling, which takes the crystal's gap from 4.10 to 3.96 eV, and can move both band edges.", "Another cut of this face gives 0.23 J/m²."]}, "run_times": {"this_property": ["The learned potential PET-OMat, first guess at the structure, which DFT may not use (24 atoms): 10 s on 4 vCPUs (AMD EPYC).", "The learned potential PET-OMat, screening and relaxations of candidate slabs, 3 runs (at most 128 atoms): from 2.1 min (1 face) to 10 min (13 faces) on 16 vCPUs, summing to 15 min.", "r²SCAN relaxation in a fixed cell, 12 runs (4 k-points, cell with vacuum): from 41 s (48 atoms, 9 steps) to 4.3 min (144 atoms, 11 steps) on 16 vCPUs (AMD EPYC), summing to 22 min.", "r²SCAN single point, 20 runs: from 15 s (48 atoms, 4 k-points, cell with vacuum) to 2.2 min (120 atoms, 6 k-points, cell with vacuum) on 16 vCPUs, summing to 20 min.", "r²SCAN single point, 3 runs (24 atoms): from 18 s (36 k-points) to 19 s (30 k-points) on 4 vCPUs (AMD EPYC), summing to 55 s.", "r²SCAN single point with band energies, 6 runs (cell with vacuum): from 75 s (72 atoms, 9 k-points, bands at 10 k-points) to 5.6 min (144 atoms, 6 k-points, bands at 12 k-points) on 16 vCPUs (AMD EPYC), summing to 21 min.", "r²SCAN single point with band energies, 2 runs (24 atoms, bands at 1 k-point): 5 s (2×2×2 k-mesh) and 7 s (16 k-points) on 4 vCPUs (AMD EPYC).", "HSE06 single point with band energies (24 atoms, 2×2×2 k-mesh, bands at 1 k-point): 18 s on 16 vCPUs (AMD EPYC).", "HSE06 single point, 5 runs (cell with vacuum): from 88 s (72 atoms, 2 k-points) to 5.1 min (72 atoms, 4 k-points) on 16 vCPUs, summing to 14 min.", "Together these used 25 vCPU-hours.", "These runs were for 6 cuts of its faces together."]}}